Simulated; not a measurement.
{"fragment": "SiClOC(CH3)(CHC(CH3)(O))", "formula": "SiC5H7O2Cl", "face": "NiSi(010)", "about": "Part of a network of reactions for the thermal atomic layer deposition of NiSi on itself. The slab was cut from the crystal at rev-vdW-DF2's lattice (a = 5.156, b = 3.364, c = 5.600 Å), and is 6.7 Å thick, with its lowest 40% of atoms held and Ni and Si outermost. In rev-vdW-DF2 its surface energy is 16% above that of the lowest face that was tried, (111), at chemical potentials midway between those of the film's equilibria with its two neighbouring solids. In rev-vdW-DF2's tests of this slab with Cl, CO and an adatom, a finer k-mesh than the energies' moved an energy of adsorption by up to 0.01 eV (0.9%), a wider cell (where the site was the same) by 0.05 eV (3.9%), and more held layers by 0.03 eV (2.3%), where the percentages are of those energies' mean size. Large adsorbates in the wide cell also shift the top atoms sideways, by up to 0.5 Å, which those tests don't cover. ", "method": "Plane-wave PAW DFT. rev-vdW-DF2 made the structures and vibrations, from starts that learned potentials proposed, and r²SCAN+rVV10, optB88-vdW and RPBE are single points on those structures. optB88-vdW is close kin to rev-vdW-DF2, so their agreement shows little, and RPBE has no dispersion, so it binds large fragments too weakly. A star marks what is adsorbed. Each fragment is alone in its cell on a clean face, where a film that grows is crowded and rough. Energies are electronic, with no zero-point energy unless they say so. The slab is Ni40Si40, with its lowest 32 atoms held, in a cell of 1.16 nm² by 25 Å, with a dipole correction. Its k-mesh is 2×2 shifted for structures and 3×3 shifted for energies, which are extrapolated from a Gaussian smearing of 0.2 eV. Each energy had a search for lower electronic states. rev-vdW-DF2's also tested for a magnet, and the other methods have spin only where it found one. Free molecules and solids were relaxed in rev-vdW-DF2 too, in cells and meshes of their own, and each method has one cutoff for them and the slab. Atoms count as bonded within 1.22 times the sum of their covalent radii plus 0.1 Å, and hollows of different stacking aren't told apart. Wavenumbers are with the slab held still, so by the reduced mass the stretch of a bond to one of its atoms is too low, by up to about half where that atom is much the lighter.", "search": "The learned potential PET-MAD relaxed 112 starts, which were made by docking it at random sites. It then tried 96 changes to the lowest. Another learned potential relaxed 144 more starts. DFT relaxed 5 of the proposed structures.", "known_errors": ["Against 9 binding energies of H, O and small molecules on Ru, Rh and Ir, derived from measurements, the mean absolute error was 0.33 eV (29% of the mean size) in rev-vdW-DF2, 0.49 (43%) in r²SCAN+rVV10, 0.33 (29%) in optB88-vdW and 0.29 (25%) in RPBE. In rev-vdW-DF2, all of them were too strong. RPBE's error is mostly that of NH₃ and two alkanes, which it binds too weakly or not at all. In rev-vdW-DF2, 7 differences between them of over 0.2 eV (0.61 on average) were 25% off, and 100% had the right sign. So rev-vdW-DF2 missed our pass mark (0.2 eV and 25%, with differences under 50% off and 85% right in sign). Trends between faces are barely tested. No measured case had a halogen, a precursor or a large ligand, or was on Mo or a compound.", "A random 75 early fragments were searched again, about three times as hard and from another seed. In rev-vdW-DF2 that found a state over 0.1 eV lower (3% of a mean formation energy) in 6 of them, by at most 0.8 eV. The larger ones among them had had about 50 to 65 starts on PET-MAD, where later ones have 112."], "first_starts_that_became_something_else_on_PET-MAD": {"cyclo[C(CH3)CHC(CH3)OSiClO]*": 8, "SiOC(CH3)(CHC(CH3)(O))* + Cl*": 7, "cyclo[C(CH3)(CHC(CH3)(O))OSi]* + Cl*": 2, "acac* + SiCl*": 2, "others": 4}, "formation_energy_eV": {"reaction": "5 CH4(g) + 2 H2O(g) + SiH4(g) + HCl(g) → SiClOC(CH3)(CHC(CH3)(O))* + 11 H2(g)", "rev-vdW-DF2": 0.91, "r²SCAN+rVV10": 1.12, "optB88-vdW": 0.86, "RPBE": 3.97, "range": "3.11 eV, 181% of their mean size (0.26 eV without RPBE)", "signs": "agree"}, "in_rev-vdW-DF2": {"bonded": "C to 1 Ni and 1 Si; O to 1 Si (×2); C to 1 Ni; C to 1 Si; Si to 2 Ni and 2 Si", "bonds_to_the_slab_Å": {"C5–Ni(s)": [2.14], "C5–Si(s)": [2.35], "O6–Si(s)": [1.71], "C7–Ni(s)": [2.16], "C9–Si(s)": [1.98], "O14–Si(s)": [1.83], "Si15–Ni(s)": [2.25, 2.63], "Si15–Si(s)": [2.39, 2.92]}, "own_bonds_Å": {"C1–C5": 1.5, "C5–O6": 1.42, "C5–C7": 1.4, "C7–C9": 1.5, "C9–C10": 1.52, "C9–O14": 1.54, "O14–Si15": 1.93, "Si15–Cl16": 2.1}, "bader_charge_e": -1.81, "bader_charges_e": {"C1": 0.04, "C5": 0.36, "O6": -1.3, "C7": -0.1, "C9": -0.21, "C10": 0.02, "O14": -1.35, "Si15": 1.27, "Cl16": -0.74}, "work_function_eV": {"clean": 5.01, "with_it": 4.58}, "d_band_centre_of_the_bonded_atoms_when_clean_eV": -1.77, "largest_move_of_a_slab_atom_Å": 0.25, "poses_and_their_eV_above_it_on_the_structures_mesh": [["C to 1 Ni and 1 Si; O to 1 Si (×2); C to 1 Ni; C to 1 Si; Si to 2 Ni and 2 Si", 0.0], ["C to 1 Si; O to 1 Si (×2); Si to 2 Ni and 1 Si", 0.39], ["C to 1 Ni and 1 Si; O to 1 Si; C to 1 Ni; C to 1 Si; Si to 1 Ni and 2 Si", 0.42], ["C to 1 Ni and 1 Si; O to 1 Si; C to 1 Si (×2); Si to 2 Ni and 1 Si", 0.5], ["C to 1 Ni and 1 Si; O to 1 Si; C to 1 Si (×2); Si to 2 Ni", 0.52]], "structure_Å": "C1 0.00 0.00 2.89; H2 -0.50 -0.22 3.85; H3 0.85 0.67 3.08; H4 0.38 -0.95 2.49; C5 -1.00 0.62 1.96; O6 -2.06 -0.24 1.60; C7 -1.18 2.01 1.84; H8 -0.48 2.64 2.39; C9 -2.55 2.61 1.67; C10 -3.35 2.38 2.95; H11 -2.84 2.82 3.82; H12 -4.36 2.79 2.89; H13 -3.43 1.29 3.10; O14 -2.36 4.13 1.50; Si15 -4.00 5.13 1.36; Cl16 -4.37 5.58 3.37; Si(s) -1.58 -0.51 -0.02; Ni(s) -0.07 1.26 0.14; Si(s) -3.64 2.17 0.07; Si(s) -1.50 4.60 -0.04; Si(s) -3.65 7.12 0.08; Ni(s) -5.85 6.28 -0.11; Ni(s) -5.20 3.84 -0.04"}, "run_times": ["a search for a fragment's poses with the learned potential PET-MAD (96 atoms): 652 s on 16 vCPUs (Intel Xeon).", "relaxations with a learned potential, and not DFT (96 atoms): 19 s on one shared H100.", "rev-vdW-DF2 relaxation of a slab, 6 runs (80 to 96 atoms): 40 to 374 s each on 16 vCPUs (AMD EPYC, Intel Xeon).", "rev-vdW-DF2 single point on a slab, with a search for lower electronic states, 3 runs (80 to 96 atoms): 38 to 545 s each on 16 vCPUs (Intel Xeon).", "r²SCAN+rVV10 single point on a slab, with a search for lower electronic states, 2 runs (80 to 96 atoms): 401 to 477 s each on 16 vCPUs (Intel Xeon).", "optB88-vdW single point on a slab, with a search for lower electronic states, 2 runs (80 to 96 atoms): 35 to 61 s each on 16 vCPUs (AMD EPYC).", "RPBE single point on a slab, with a search for lower electronic states, 2 runs (80 to 96 atoms): 28 to 161 s each on 16 vCPUs (AMD EPYC, Intel Xeon).", "rev-vdW-DF2 force constants of an adsorbate by finite differences in the DFT code, 3 runs (96 atoms): 458 to 829 s each on 16 vCPUs (AMD EPYC, Intel Xeon)."]}